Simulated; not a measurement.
{"formula": "SrPtIO6", "space_group": "P312", "property": "effective masses", "method": {"name": "r²SCAN without spin–orbit coupling or phonons, as the bare bands' conductivity masses, averaged over each edge's carriers at 300 K", "program": "The DFT code and BoltzTraP2 26.3.1", "known_error": "Our tests don't cover masses that fail their checks, or that are from a gap under 0.1 eV."}, "notes": ["Carrier masses, by BoltzTraP2 on the DFT code's bands in r²SCAN without spin–orbit coupling, whose gap is 0.09 eV. They are averaged over the carriers in all of a band edge's valleys at 300 K, with one relaxation time. The figures in these notes are only a guide, and aren't given as values.", "The remaining notes are on the crystal's structure and ground state.", "r²SCAN can choose the wrong magnetic order, or give one to a crystal that really has none."], "caution": "Some of these results are doubtful; see the notes after them.", "structure": {"cell": {"a": 5.327, "c": 5.399}, "sites": [["Sr", "1a", 0, 0, 0], ["Pt", "1d", "1/3", "2/3", 0.5], ["I", "1f", "2/3", "1/3", 0.5], ["O", "6l", 0.0027, 0.3689, 0.704]], "relaxed_in": "r²SCAN", "starting_structure": "a calculated one from the Alexandria database"}, "values": {"electron_mass_mₑ": null, "hole_mass_mₑ": null}, "ground_state": {"method": "r²SCAN", "program": "dft", "energy_above_hull_meV_per_atom": 107, "magnetic_order": "ferromagnetic", "kind_of_order_is_decided_in_this_method": false}, "notes_on_the_results": {"notes": ["Electrons, whose edge lies at Γ: 1.62 mₑ in the ab plane and 0.87 along c, with a harmonic mean of 1.26. Their density-of-states mass, that of one band with both spins which would hold as many carriers as all their valleys do, is 0.76 mₑ. At the edge's own wavevector, the next band of its spin lies 1.80 eV higher. Among the states within 0.1 eV of the edge, that vertical distance falls to about 1.57 eV. The other spin's edge lies about 0.85 eV higher.", "Holes, whose edge lies at A: 4.29 mₑ in the ab plane and 1.41 along c, with a harmonic mean of 2.55. Their density-of-states mass, that of one band with both spins which would hold as many carriers as all their valleys do, is 1.66 mₑ. At the edge's own wavevector, the next band of its spin lies 2.04 eV lower. Among the states within 0.1 eV of the edge, that vertical distance falls to about 1.80 eV. The other spin's edge lies about 1.51 eV lower.", "With a gap under 0.1 eV the masses are unsure, since a slight error in the levels could close it, or change a light mass greatly.", "The remaining notes are on the crystal's structure and ground state.", "The magnetic order is undecided, since a rougher run with opposed spins, which are slight within the atomic spheres, ended near or below parallel spins and wasn't followed up.", "In r²SCAN, a gap as narrow as this crystal's is often half the real one, or less."]}, "run_times": {"this_property": ["r²SCAN single point with band energies, 5 runs (9 atoms, 900 k-points, spin-polarised): from 10 s (bands at 65 k-points) to 91 s (bands at 320 k-points) on 16 vCPUs, summing to 2.6 min.", "BoltzTraP2, band interpolation and Boltzmann transport (9 atoms, 2 bands, 195 irreducible k-points): 5 s on 4 vCPUs (AMD EPYC).", "Together these used 41 vCPU-minutes."]}}